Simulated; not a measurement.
{"formula": "RbPbMnCl5", "space_group": "C2/c", "property": "electric field gradients and quadrupole couplings", "method": {"name": "r²SCAN+U+rVV10 (U = 1.7 eV on Mn)", "program": "dft", "known_error": "In our tests on 74 crystals, none a known magnet or with a U, 83 quadrupole couplings lay typically 10% from the measured ones, but small ones can be far off, and in four salts with nearly degenerate d orbitals Fe's Mössbauer splittings were mostly 1.6 to 3 times too large."}, "notes": ["The gradients are for atoms at rest. Vzz is the tensor's principal value of largest size. A coupling is the size of eQVzz/h, for the isotope's tabulated quadrupole moment Q (Stone, IAEA, INDC(NDS)-0833, 2021). A site's number counts its element's sites in the structure's order.", "Spin–orbit coupling is left out, which can move the gradients at and beside Pb. In our tests it moved some heavy elements' by next to nothing, and Bi's in Bi₂Se₃ by over half.", "We haven't compared a gradient at Pb with measurement, so the known error doesn't cover it.", "The gradients are those of the magnetic state, whose order, uneven filling of the orbitals or slight distortion can give a site a gradient or an asymmetry that the structure's symmetry forbids. Where it makes a site's atoms differ, the largest is given. An NQR line leaves out the hyperfine field of that order, which would split it.", "The remaining notes are on the crystal's structure and ground state.", "In our tests on five chlorides and bromides, the gap in r²SCAN with a U was up to 1.5 eV too narrow.", "With spin–orbit coupling a gap in r²SCAN+U+rVV10 is usually too narrow, so it needn't be nearer the real one than the gap without.", "r²SCAN+U+rVV10 can choose the wrong magnetic order, or give one to a crystal that really has none."], "caution": "Some of these results are doubtful; see the notes after them.", "values": {"sites": {"Rb": {"Vzz_1e21_V_per_m2": 4.43, "asymmetry": 0.25, "isotope": "87Rb", "quadrupole_coupling_size_MHz": 14.3, "highest_NQR_line_MHz": 7.22}, "Pb": {"Vzz_1e21_V_per_m2": -20.9, "asymmetry": 0.11}, "Mn": {"Vzz_1e21_V_per_m2": 1.88, "asymmetry": 0.72, "isotope": "55Mn", "quadrupole_coupling_size_MHz": 15.0, "highest_NQR_line_MHz": 4.15}, "Cl1": {"Vzz_1e21_V_per_m2": 5.48, "asymmetry": 0.84, "Vzz_axis": "along c", "isotope": "35Cl", "quadrupole_coupling_size_MHz": 10.8, "highest_NQR_line_MHz": 6.02}, "Cl2": {"Vzz_1e21_V_per_m2": 7.19, "asymmetry": 0.52, "Vzz_axis": "at 20° to its shortest bond (to Mn)", "isotope": "35Cl", "quadrupole_coupling_size_MHz": 14.2, "highest_NQR_line_MHz": 7.42}, "Cl3": {"Vzz_1e21_V_per_m2": 7.3, "asymmetry": 0.39, "Vzz_axis": "at 17° to its shortest bond (to Mn)", "isotope": "35Cl", "quadrupole_coupling_size_MHz": 14.4, "highest_NQR_line_MHz": 7.39}}}, "structure": {"cell": {"a": 9.021, "b": 12.526, "c": 9.805, "beta": 112.68}, "sites": [["Rb", "4e", 0, 0.3559, 0.25], ["Pb", "4a", 0, 0, 0], ["Mn", "4e", 0, 0.6846, 0.25], ["Cl", "4e", 0, 0.1038, 0.25], ["Cl", "8f", 0.125, 0.2085, 0.6263], ["Cl", "8f", 0.1712, 0.4276, 0.9443]], "relaxed_in": "r²SCAN+U+rVV10 (U = 1.7 eV on Mn)", "starting_structure": "a calculated one from the Alexandria database"}, "ground_state": {"method": "r²SCAN+U+rVV10", "program": "dft", "energy_above_hull_meV_per_atom": 86, "magnetic_order": "antiferromagnetic"}, "notes_on_the_results": {"notes": ["By Löwdin's projections, Cl1's p orbital along the axis of Vzz holds 1.74 electrons, and the two across it 1.90 each on average; Cl2's p orbital along the axis of Vzz holds 1.79 electrons, and the two across it 1.92 each on average; Cl3's p orbital along the axis of Vzz holds 1.79 electrons, and the two across it 1.92 each on average. These counts move charge from anions to cations, so they compare only between sites with like neighbours, and to about 0.03 electron. In our tests an imbalance of under 0.2 electron followed the gradient poorly.", "Where the asymmetry is near 1, Vzz's sign and axis say little."]}, "run_times": {"this_property": ["r²SCAN+U+rVV10 single point with electric field gradients (16 atoms, 84 k-points, spin-polarised): 97 s on 16 vCPUs (Intel Xeon).", "r²SCAN+U+rVV10 single point (16 atoms, 84 k-points, spin-polarised): 2.0 min on 16 vCPUs (Intel Xeon).", "Together these used 58 vCPU-minutes."]}}